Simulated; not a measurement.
{"formula": "Sn2SeS", "space_group": "P2_1/m", "property": "dielectric response", "method": {"name": "r²SCAN perturbation theory for the field, and r²SCAN+rVV10 finite displacements for the vibrations, at 0 K", "program": "dft", "known_error": "In our tests against measurements, in r²SCAN, electronic permittivities of main-group and closed-shell compounds were typically 4% too high (65 crystals), and static ones from 20 to 40 were 16% off (20, mostly measured at room temperature)."}, "notes": ["In our tests on crystals that have gaps under 1.5 eV and no Pb or Bi, the electronic permittivity was up to 40% off.", "The indices and the reflectance, at normal incidence, hold well below the gap and above the vibrations, and the polarisability is by Clausius and Mossotti's relation. A single permittivity is a mean over directions, and the single index and the reflectance follow from the mean electronic permittivity. The principal indices are listed lowest first, and the birefringence is their spread.", "Tensors have x along a and y in the plane of a and b, and a Born tensor is that of the atom at its site's listed position, with a row for each direction of the field. An element's sites are numbered in the structure's order.", "The listed frequencies are harmonic, at Γ and transverse, with each degenerate set given once. Stability away from Γ wasn't calculated.", "The values leave out spin–orbit coupling."], "caution": "Some of these results are doubtful; see the notes after them.", "structure": {"cell": {"a": 4.536, "b": 4.039, "c": 11.308, "beta": 90.18}, "sites": [["Sn", "2e", 0.1095, 0.25, 0.3748], ["Sn", "2e", 0.3598, 0.25, 0.8895], ["Se", "2e", 0.4822, 0.25, 0.6506], ["S", "2e", 0.011, 0.25, 0.1445]], "relaxed_in": "r²SCAN+rVV10", "starting_structure": "a calculated one from the Open Quantum Materials Database"}, "values": {"static_permittivity": 29.3, "electronic_permittivity": 13.9, "ionic_permittivity": 15.4, "refractive_index": 3.72, "principal_refractive_indices": [3.604, 3.701, 3.857], "birefringence": 0.254, "reflectance_below_the_gap": 0.332, "electronic_polarisability_Å3_per_formula_unit": 20.1, "static_permittivity_tensor": [[25.0, 0, -0.8], [0, 34.6, 0], [-0.8, 0, 28.3]], "electronic_permittivity_tensor": [[13.0, 0, -0.1], [0, 14.9, 0], [-0.1, 0, 13.7]], "born_charges_e": [{"site": "Sn1", "mean": 3.63, "tensor": [[3.58, 0, 0.61], [0, 3.89, 0], [-0.12, 0, 3.44]]}, {"site": "Sn2", "mean": 3.4, "tensor": [[2.73, 0, -0.86], [0, 3.69, 0], [0.02, 0, 3.78]]}, {"site": "Se", "mean": -3.51, "tensor": [[-3.42, 0, 0.79], [0, -3.67, 0], [0.78, 0, -3.45]]}, {"site": "S", "mean": -3.52, "tensor": [[-2.89, 0, -0.54], [0, -3.91, 0], [-0.68, 0, -3.77]]}], "infrared_active_frequencies_cm-1": [56, 68, 87, 127, 142, 150, 185, 202, 226], "permittivity_that_each_adds": [0.02, 0.24, 1.25, 4.59, 2.74, 2.23, 1.94, 0.94, 1.45], "other_optical_frequencies_cm-1": [38, 41, 56, 67, 77, 90, 135, 154, 165, 198, 224, 268], "highest_polar_longitudinal_frequency_cm-1": 270}, "ground_state": {"method": "r²SCAN+rVV10", "program": "dft", "energy_above_hull_meV_per_atom": 4, "magnetic_order": "none"}, "notes_on_the_results": {"notes": ["Light that passes straight through the layers has indices of 3.606 and 3.857, which differ by 0.252. The least direct gap is only 1.22 eV in r²SCAN+rVV10, whose gaps are usually too narrow, so the electronic permittivity and the figures that grow with it may be too large. In our tests r²SCAN's ε∞ was 7% above measurement in GaAs, but 29% in Cu₂O, whose band edge has d states.", "For a field straight across the layers the static permittivity is 28.3. Of the 15.4 that the ions add to the mean permittivity, 4.59 comes from the vibration at 127 cm⁻¹ (kinetic energy 64% Se and 34% Sn), 2.74 from that at 142 cm⁻¹ (55% Se and 43% Sn) and 2.23 from that at 150 cm⁻¹ (61% Se and 39% Sn). The lowest vibration that adds 0.1 or more is at 68 cm⁻¹ (81% Sn and 13% Se), and adds 0.24. The polar vibrations' mean frequency, weighted by what each adds and taken over inverse squares, is 135 cm⁻¹.", "The lowest optical vibration's kinetic energy is 75% Sn and 20% Se, and the highest one's 81% S and 16% Sn.", "The structure's symmetry forbids piezoelectricity.", "The remaining notes are on the crystal's structure and ground state.", "At its size, the gap in r²SCAN+rVV10 is typically 20 to 40% too narrow, by our tests, and can be under half the real one."]}, "run_times": {"this_property": ["r²SCAN+rVV10 finite-difference Γ-point phonons with their ground state (8 atoms, 100 k-points): 47 s on 16 vCPUs (AMD EPYC).", "r²SCAN DFPT permittivity and Born charges with their ground state (8 atoms, 100 k-points, 440-point k-mesh for the density and further k-points of its own for the field's response): 2.5 min on 16 vCPUs (AMD EPYC).", "Together these used 52 vCPU-minutes."]}}